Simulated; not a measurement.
{"step": "H2* + Cl* → HCl* + H*", "covered_by": "I*, 6 in the cell, or 5.8 a nm²", "face": "Ir(111)", "about": "Part of a network of reactions for the thermal atomic layer deposition of Ir on itself. The slab was cut from the crystal at rev-vdW-DF2's lattice (a = 3.859 Å), and is 11.1 Å thick, with its lowest 67% of atoms held. In rev-vdW-DF2's tests of this slab with Cl, CO and an adatom, a finer k-mesh than the energies' moved an energy of adsorption by up to 0.02 eV (1.0%), a wider cell (where the site was the same) by 0.05 eV (2.3%), and more held layers by 0.06 eV (2.9%), where the percentages are of those energies' mean size.", "method": "Plane-wave PAW DFT in our DFT code. rev-vdW-DF2 made the structures and vibrations, from starts that learned potentials proposed, and r²SCAN+rVV10, optB88-vdW and RPBE are single points on those structures. optB88-vdW is close kin to rev-vdW-DF2, so their agreement shows little. RPBE has no dispersion, so it binds large fragments too weakly, to the slab and to each other. A star marks what is adsorbed. Energies are electronic, with no zero-point energy unless they say so. PET-MAD ran with D3 dispersion. The slab is Ir96, with its lowest 64 atoms held, in a cell of 1.03 nm² by 27.5 Å, with a dipole correction. Its k-mesh is 2×2 shifted for structures and 3×3 shifted for energies, which are extrapolated from a Gaussian smearing of 0.2 eV. Each energy had a search for lower electronic states. rev-vdW-DF2's also tested for a magnet, and the other methods have spin only where it found one. In a bond or a structure the slab's atoms are marked (s) and the layer's (l), and z is from the slab's highest atom under the layer alone. Atoms count as bonded within 1.22 times the sum of their covalent radii plus 0.1 Å, and hollows of different stacking aren't told apart. Wavenumbers are with the slab held still, so by the reduced mass the stretch of a bond to one of its atoms is too low, by up to about half where that atom is much the lighter. The layer is held still too, so the stretch of a heavy atom's bond to one of its light atoms can be several times too low. The layer's copies are spectators, and whatever the equation names is added to them. Every structure has that same count, which stay whole on the slab but are arranged anew, and its energy is taken against the layer alone, as its own search arranged it, which needn't be the lowest way. What is added can squeeze the spectators into the rest of a small cell, which can cost more than on a wide face at this coverage. Only a metal atom that is added, bare or in a complex, may bond to spectators, and not if one of its ligands is their like. Any other bond to one counts as another species, and so as another step. Whether such a layer would form, or last at a process's temperature, isn't tested here. Each reactant and product is at its lowest found, in a cell of its own with the whole layer. But H2* was sought by landing the free molecule, so a lower form may lie behind a barrier. A path may pass through such a form, and the values still count from the given one.", "the_layer_alone_in_rev-vdW-DF2": {"copies_by_their_bonds": {"I to 3 Ir": 4, "I to 2 Ir": 1, "I to 1 Ir": 1}}, "search": "The learned potential PET-MAD began 18 scans and 40 guesses with the bonds half made, tried tops in 32 further arrangements of the spectators, and refined the lowest. DFT tried 3 of its lowest paths, and a lower one may exist. Moves between sites, of the spectators too, are taken to be faster than the step.", "known_errors": ["Against 15 barriers of small molecules on Ru, Rh, Ir and NiAl, derived from measurements (three are those of functionals that match molecular beams, one of them RPBE), the mean absolute error was 0.41 eV (46% of the mean size) in rev-vdW-DF2, 0.50 (55%) in r²SCAN+rVV10, 0.35 (39%) in optB88-vdW and 0.16 (18%) in RPBE. On average rev-vdW-DF2 put the 7 from the gas 0.56 eV (77%) too low, the 5 splittings on the surface 0.29 eV (31%) too low and the 3 recombinations 0.28 eV (22%) too high. In rev-vdW-DF2, 29 differences between them of over 0.2 eV (0.87 on average) were 58% off, and 86% had the right sign. So rev-vdW-DF2 missed our pass mark (0.2 eV and 25%, with differences under 50% off and 85% right in sign). RPBE met it. Trends between faces are barely tested. No measured case had a halogen, a precursor or a large ligand, or was on Mo or a silicide.", "That check is of clean faces. Among spectators only two values were checked, water's binding among O on Ru and CO's barrier to burning among O on Rh (with 0.44 of a layer, against the measured 0.5), and the mean absolute error was 0.18 eV (20% of the mean size) in rev-vdW-DF2, 0.33 (37%) in r²SCAN+rVV10, 0.18 (21%) in optB88-vdW and 0.27 (30%) in RPBE. These are too few for a pass.", "A lower arrangement may exist. A fragment that is no step's reactant has seldom had such a start.", "Of 161 random states and tops on covered faces, a search twice as long from another seed found one lower by over 0.1 eV for 29 (18%), by 1.12 eV at most, and only a higher one for 25. It found one for 1 of the 2 that had none.", "In 14 random cases with no spin in the narrower cells, VASP's r²SCAN+rVV10 gave the saddles' heights over their two ends within 0.008 eV of this program's on average (1.0% of their mean size), and 0.04 eV at worst."], "outcome": "The top is a saddle that was converged on DFT's forces, with a negative curvature along its mode. DFT relaxations from its two sides gave the structures before and after it. Those could stop at 0.05 eV/Å, so either may be a shelf and no true minimum.", "top_above_the_reactants_eV": {"covered": {"r²SCAN+rVV10": 0.55, "optB88-vdW": 0.68, "RPBE": 0.71}}, "top_above_the_products_eV": {"covered": {"r²SCAN+rVV10": 0.62, "optB88-vdW": 0.65, "RPBE": 0.84}}, "reaction_energy_eV": {"covered": {"rev-vdW-DF2": -0.03, "r²SCAN+rVV10": -0.08, "optB88-vdW": 0.03, "RPBE": -0.14, "range": "0.17 eV, of values near zero (0.11 eV without RPBE)", "signs": "too near zero to tell"}, "clean": {"rev-vdW-DF2": 0.22, "r²SCAN+rVV10": 0.17, "optB88-vdW": 0.23, "RPBE": 0.18}}, "rates": {"about": "By transition-state theory, at kT/h over the highest in free energy of the top and the two sides, with no tunnelling, diffusion or count of equivalent paths. Where two fragments meet, a constant is per site, and is to be multiplied by both coverages. The adsorbate's atoms vibrate harmonically on a rigid slab, with imaginary modes and those under 50 cm⁻¹ raised to that, which understates the entropy of what is loosely bound. They leave out the layer's own vibrations and the entropy of its arrangements.", "°C": [200, 300, 400], "forward": {"rev-vdW-DF2_zero_point_change_to_the_top_eV": 0.01, "rev-vdW-DF2_prefactor_over_the_top_at_300_°C_per_s": "7.4e+10", "log10_rate_constant_per_s": {"rev-vdW-DF2": [4.5, 5.5, 6.1], "r²SCAN+rVV10": [5.1, 6.0, 6.6], "optB88-vdW": [3.7, 4.8, 5.6], "RPBE": [3.4, 4.6, 5.4], "range": [1.7, 1.4, 1.2], "range_without_RPBE": [1.4, 1.2, 1.0]}}, "backward": {"rev-vdW-DF2_zero_point_change_to_the_top_eV": -0.02, "rev-vdW-DF2_prefactor_over_the_top_at_300_°C_per_s": "3.8e+11", "log10_rate_constant_per_s": {"rev-vdW-DF2": [5.0, 6.1, 6.9], "r²SCAN+rVV10": [5.2, 6.3, 7.0], "optB88-vdW": [4.9, 6.0, 6.8], "RPBE": [2.9, 4.4, 5.4], "range": [2.3, 1.9, 1.6], "range_without_RPBE": [0.3, 0.3, 0.2]}}}, "in_rev-vdW-DF2": {"apart": {"H2*": "it lies clear of the slab", "Cl*": "Cl to 1 Ir", "HCl*": "no bond to the slab", "H*": "H to 1 Ir"}, "along_the_path": {"before": {"eV_against_the_top_on_the_structures_mesh": -0.38, "parting_H1–H2_Å": 1.0, "forming_H1–Cl3_Å": 2.44, "bonded": "H to 1 Ir (×2); Cl to 1 Ir"}, "top": {"eV_against_the_top_on_the_structures_mesh": 0.0, "parting_H1–H2_Å": 1.25, "forming_H1–Cl3_Å": 1.43, "bonded": "H to 1 Ir; Cl to 1 Ir"}, "after": {"eV_against_the_top_on_the_structures_mesh": -0.18, "parting_H1–H2_Å": 2.55, "forming_H1–Cl3_Å": 1.35, "bonded": "H to 1 Ir"}}, "at_the_top": {"bonds_to_the_slab_Å": {"H2–Ir(s)": [1.63], "Cl3–Ir(s)": [2.64]}, "own_bonds_Å": {"H1–Cl3": 1.43}, "bader_charge_e": -0.19, "bader_charges_e": {"H1": 0.33, "H2": -0.14, "Cl3": -0.38}, "work_function_eV": {"the_layer_alone": 4.55, "with_it": 4.7}, "wavenumbers_cm-1": "133i 105 116 431 469 600 741 1144 1994", "to_the_nearest_spectators_Å": ["H2–I(l) 2.76", "H2–I(l) 2.92", "Cl3–I(l) 3.53"], "structure_Å": "H1 0.00 0.00 1.93; H2 -1.17 -0.20 1.53; Cl3 1.30 0.10 2.52; Ir(s) -1.12 -0.09 -0.09; Ir(s) 1.58 -0.06 -0.10; I(l) -3.27 1.42 2.30; I(l) -2.44 -2.57 2.68; I(l) 1.47 -3.40 2.12"}}, "notes": ["HCl* is bound differently on the clean face (Cl to 1 Ir), so the two faces' values are of unlike states.", "The clean face's top is no saddle.", "The two faces' tops are bound in unlike ways, so their difference includes a change of path."], "doubts": ["Some of these results are doubtful; see the notes after them."], "notes_on_the_results": {"doubts": ["In rev-vdW-DF2 2 of 6 starts of H2* didn't stay as they were. The lowest of those became 2 H*, 0.51 eV below the given state, which may be short-lived."]}, "run_times": ["a search for a fragment's layers with the learned potential PET-MAD (106 atoms): 1,643 s on 16 vCPUs (AMD EPYC).", "anneals by molecular dynamics, and relaxations with a learned potential, and not DFT (102 atoms): 94 s on one shared H100.", "relaxations with a learned potential, and not DFT (102 atoms): 1 s on one shared H100.", "rev-vdW-DF2 relaxation of a slab in our DFT code, 4 runs (102 atoms): 122 to 222 s each on 16 vCPUs (AMD EPYC).", "rev-vdW-DF2 single point on a slab in our DFT code, with a search for lower electronic states, 3 runs (102 to 105 atoms): 68 to 1,567 s each on 16 vCPUs (AMD EPYC, Intel Xeon).", "a search for a fragment's poses with the learned potential PET-MAD (98 atoms): 132 s on 16 vCPUs (AMD EPYC).", "a search for a step's saddles with the learned potential PET-MAD, 2 runs (99 to 105 atoms): 2,613 to 4,487 s each on 16 vCPUs (AMD EPYC, Intel Xeon).", "a search for a fragment's poses among spectators with the learned potential PET-MAD (104 atoms): 800 s on 16 vCPUs (AMD EPYC).", "rev-vdW-DF2 search for a saddle and its ends in our DFT code, with the learned potential PET-MAD choosing the steps, 3 runs (105 atoms): 335 to 5,298 s each on 16 vCPUs (AMD EPYC).", "r²SCAN+rVV10 single point on a slab in our DFT code, with a search for lower electronic states, 2 runs (102 to 105 atoms): 312 to 442 s each on 16 vCPUs (AMD EPYC, Intel Xeon).", "optB88-vdW single point on a slab in our DFT code, with a search for lower electronic states, 2 runs (102 to 105 atoms): 108 to 118 s each on 16 vCPUs (AMD EPYC).", "RPBE single point on a slab in our DFT code, with a search for lower electronic states, 2 runs (102 to 105 atoms): 91 to 149 s each on 16 vCPUs (AMD EPYC, Intel Xeon).", "rev-vdW-DF2 force constants of an adsorbate by finite differences in our DFT code (105 atoms): 515 s on 16 vCPUs (AMD EPYC)."]}